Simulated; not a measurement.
{"formula": "Mg2GeO4", "space_group": "Pnma", "property": "core-level shift in X-ray photoemission", "of": {"line": "Mg 2p", "reference": "magnesium, in space group 194"}, "method": {"name": "r²SCAN without spin–orbit coupling, with a core electron taken out of one atom in a supercell of 112 atoms, and the valence electrons relaxed (ΔSCF). Our own script subtracts the reference crystal's result", "program": "VASP 6.6.1, with our DFT code and pydefect 0.10.1 for a charged supercell's images", "known_error": "In our tests on 16 lines of oxides with a gap, 11 shifts were 0.4 to 1.5 eV above the measured ones, by 1.1 on average, and the others, which were Ti's and those of the narrow-gap Bi₂O₂Se, were up to 0.8 below them."}, "notes": ["The hole leaves the supercell charged. The screening part includes a correction of +0.65 eV for its periodic images, with the electrons' permittivity of 2.9 to 3.1 that our DFT code gives in r²SCAN.", "Where Mg is bonded to oxygen or fluorine, as here, its line is less sure than usual. In our tests on oxides, a second code's shifts differed from VASP's by 0.3 to 0.5 eV.", "Counted from the valence band's top, as the known error's measurements of such crystals are too, a shift tells as much of that top as of the atom's charge. Counted from the Fermi level, as most spectra are, the line would lie higher by up to that top's real distance from the conduction band. The top is r²SCAN's, whose error differs between kinds of state, so a small shift between two crystals with unlike tops may be the functional's.", "The sites of Mg are numbered as the structure lists them, and a value without a site is the mean over its atoms.", "A positive shift is a higher binding energy than the reference's. The initial-state part is from the level's depth in the ground state, and the screening part is positive where the hole is screened less well than in the reference. Satellites, vibrations and surfaces are left out.", "The level's depth is from the crystal's own cell, and the screening part from two runs of the supercell with the same settings, with the hole and without. There the hole's atom is a species of its own, and the others may have softer PAW files.", "The reference was calculated at its measured structure.", "The remaining notes are on the crystal's structure and ground state.", "A real form can lie above another if it is made at high pressure or temperature. DFT can also misrank two forms, as r²SCAN puts rutile above anatase, and hcp Co above bcc.", "The gap in r²SCAN is typically 20 to 30% too narrow, by our tests."], "values": {"binding_energy_from_the_valence_band_top_eV": 47.78, "binding_energy_shift_eV": -1.72, "initial_state_part_eV": -4.19, "screening_part_eV": 2.47, "binding_energy_from_the_valence_band_top_by_site_eV": {"Mg1": 47.76, "Mg2": 47.8}, "binding_energy_shift_by_site_eV": {"Mg1": -1.74, "Mg2": -1.7}, "initial_state_part_by_site_eV": {"Mg1": -4.17, "Mg2": -4.21}, "screening_part_by_site_eV": {"Mg1": 2.43, "Mg2": 2.51}, "counted_from": "the valence band's top", "reference_counted_from": "the Fermi level"}, "structure": {"cell": {"a": 10.292, "b": 6.023, "c": 4.913}, "sites": [["Mg", "4a", 0, 0, 0], ["Mg", "4c", 0.2243, 0.25, 0.4928], ["Ge", "4c", 0.4053, 0.25, 0.9356], ["O", "4c", 0.06, 0.25, 0.7292], ["O", "4c", 0.4082, 0.25, 0.2883], ["O", "8d", 0.1647, 0.521, 0.2661]], "relaxed_in": "r²SCAN", "starting_structure": "a calculated one from the Materials Project"}, "ground_state": {"method": "r²SCAN", "program": "our DFT code", "energy_above_hull_meV_per_atom": 18, "magnetic_order": "none"}, "notes_on_the_results": {"notes": ["The remaining notes are on the crystal's structure and ground state.", "The crystal lies 18 meV per atom above another structure of this formula, a measured one (COD 9010486) in space group Fd-3m."]}, "run_times": {"this_property": ["Our DFT code, r²SCAN DFPT permittivity and Born charges with their ground state (28 atoms, 36 k-points, further k-points of its own for the field's response): 15 s on 16 vCPUs (AMD EPYC).", "pydefect, image-charge correction: 2 s on 4 vCPUs (AMD EPYC).", "Its runs, timed or not, include those on its reference."]}}